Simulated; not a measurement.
{"formula": "Ba2AgAu3Al4", "space_group": "P-4m2", "property": "plasma frequency and Fermi velocity", "method": {"name": "r²SCAN", "program": "The DFT code and BoltzTraP2 26.3.1", "known_error": "In our tests on 28 metals, its plasma frequencies missed the measured ones by 13% in the median and were mostly too high, most of all in the magnets Fe and FeSn, at 1.7 and 2.6 times the measured."}, "notes": ["BoltzTraP2 interpolated the bands from 594 irreducible k-points. The sums over the Fermi surface are at 300 K, without spin–orbit coupling. The plasma frequency is Drude's, unscreened. All electrons are taken to have one mean free path λ, which isn't calculated. Correlations that make electrons heavier are left out."], "values": {"plasma_frequency_eV": 3.98, "rms_fermi_velocity_1e5_m_per_s": 4.93, "resistivity_times_mean_free_path_1e-16_ohm_m2": 16.6, "lowest_plasma_frequency_eV": 3.15, "highest_plasma_frequency_eV": 4.33, "resistivity_times_mean_free_path_along_best_axis_1e-16_ohm_m2": 13.2, "resistivity_times_mean_free_path_along_worst_axis_1e-16_ohm_m2": 34.0}, "structure": {"cell": {"a": 4.646, "c": 10.575}, "sites": [["Ba", "2g", 0, 0.5, 0.2501], ["Ag", "1a", 0, 0, 0], ["Au", "1b", 0.5, 0.5, 0], ["Au", "2g", 0, 0.5, 0.6236], ["Al", "1c", 0.5, 0.5, 0.5], ["Al", "1d", 0, 0, 0.5], ["Al", "2g", 0, 0.5, 0.8775]], "relaxed_in": "r²SCAN", "starting_structure": "a calculated one from the Alexandria database"}, "ground_state": {"method": "r²SCAN", "program": "dft", "energy_above_hull_meV_per_atom": 51, "magnetic_order": "none"}, "notes_on_the_results": {"notes": ["The plasma frequency is 4.33 eV in the ab plane and 3.15 along c, with a root mean square of 3.98. On their own k-mesh, these sums have 0.57 states per eV and atom at the Fermi level.", "The resistivity times λ is 13.2 × 10⁻¹⁶ Ω m² in the ab plane and 34.0 along c, with a harmonic mean of 16.6."]}, "run_times": {"this_property": ["r²SCAN single point with band energies (10 atoms, 196 k-points, bands at 40 k-points): 26 s on 4 vCPUs (AMD EPYC).", "r²SCAN single point with band energies, 6 runs (10 atoms, 196 k-points): from 14 s (bands at 228 k-points) to 28 s (bands at 594 k-points) on 16 vCPUs, summing to 2.3 min.", "BoltzTraP2, band interpolation and Boltzmann transport, 4 runs (10 atoms): from 6 s (7 bands, 40 irreducible k-points) to 9 s (8 bands, 594 irreducible k-points) on 4 vCPUs (AMD EPYC), summing to 29 s.", "Together these used 40 vCPU-minutes."]}}